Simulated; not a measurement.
{"property": "migration barrier, by several methods", "host": "AlN", "host_structure": "wurtzite", "defect": "interstitial Ni", "charge": 2, "unpaired_electrons": 2, "definition": "The highest point of the lowest path that was found on which the guest can travel without end in at least one direction, counted from the defect's lowest form (a form is a relaxed local minimum), at a fixed charge and spin. As for diffusion in equilibrium, the path needn't pass through that form, though a guest that starts there has to get out of it first. The guest may take a host atom's site while that atom stays beside it (within 3.3 Å for the lowest form, unless the path has a lower one, and about 4.7 Å on the way, or 0.3 Å more in the larger cell). It leaves out the energy to form the defect, and any trapping at others. That path is r²SCAN's, for travel within the (0 0 1) plane. A rough first look in r²SCAN tried the charges +2, +1 and 0. This one was taken as the lowest of those over part of the gap. It needn't be the stable one at a given Fermi level.", "in_every_method": "The structures are r²SCAN's, in fixed supercells on the host's r²SCAN lattice, and the other methods' values are at those. A method shares the doubts of those that it builds on. There is no zero-point, thermal or spin–orbit term, and the two functionals have no added dispersion term. The number of unpaired electrons is held. A charged cell has a uniform background, and no correction, which would nearly cancel in a barrier.", "check_against_measurements": "Only the two functionals were set against measurements of anything like this defect. The search can miss a lower form or path, which no later method would mend, and a measured barrier can include trapping or be along a harder direction.", "methods": [{"method": "r²SCAN", "program": "dft", "how": "Plane-wave PAW DFT, on the host's r²SCAN lattice, with the supercell fixed and all atoms free. Forms were relaxed from many starts and joined by climbing-image elastic bands, in r²SCAN at 420 eV, in 96 sites with one mean-value k-point. The search then went on from its low forms and hops in 300 sites with the Γ point. In all it took 75 relaxations and 47 bands in r²SCAN. r²SCAN's barrier is from single points on the deciding structures, at 520 eV with one mean-value k-point. Those runs were made earlier, and aren't among the times below.", "known_error": "It missed 10 loosely measured barriers of interstitials, most in nitrides, by 0.43 eV on average (at worst 1.15 too low).", "barrier_eV": 1.84}, {"method": "HSE06", "program": "dft", "how": "r²SCAN's value, plus the change from r²SCAN to HSE06 in self-consistent single points, in 96 sites at 520 eV with one mean-value k-point.", "known_error": "With its own structures it did about as well as r²SCAN on those.", "barrier_eV": 1.9}, {"method": "RPA+ on r²SCAN's orbitals", "program": "dft", "how": "r²SCAN's value, plus the change from r²SCAN to exact exchange with random-phase correlation and a local short-range correction, evaluated once on r²SCAN's orbitals. That is for the whole cell of 96 sites at 500 eV, without the cores' correlation, at the one k-point (½, ½, 0).", "known_error": "It wasn't checked on this sort of defect, and was no nearer than r²SCAN to other guests' measured barriers. Another k-point moved its change by up to 0.24 eV in a test with a small gap, and by 0.03 or less in four others.", "barrier_eV": 1.97, "each_run_with_its_scf": ["13.9 minutes on 32 vCPUs, with 22 GiB", "12.3 minutes on 32 vCPUs, with 22 GiB"]}, {"method": "RPA+ on HSE06's orbitals", "program": "dft", "how": "HSE06's value, plus the change from HSE06 to exact exchange with random-phase correlation and a local short-range correction, evaluated once on HSE06's orbitals. That is for the whole cell of 96 sites at 500 eV, without the cores' correlation, at the one k-point (½, ½, 0).", "known_error": "It wasn't checked on this sort of defect, and was no nearer than r²SCAN to other guests' measured barriers. Other k-points moved its change by up to 0.05 eV in five hops in Si and Ge.", "barrier_eV": 2.03, "each_run_with_its_scf": ["17.7 minutes on 32 vCPUs, with 34 GiB", "16.0 minutes on 32 vCPUs, with 34 GiB"]}, {"method": "CCSD(T) embedded in RPA+", "program": "dft", "how": "The value in RPA+ on HSE06's orbitals, plus the change when coupled cluster with singles, doubles and perturbative triples replaces it for a region around the defect, in the same cell and at the same k-point. It keeps about 8 to 11 virtual natural orbitals for each occupied one, with an MP2 correction for more. The rest of the crystal stays in RPA+.", "known_error": "It wasn't checked on this sort of defect, and was no nearer than r²SCAN to other guests' measured barriers. A larger region or more virtual orbitals moved it by up to 0.03 eV in five simple closed-shell hops.", "why_null": "It wasn't run, since a region of whole shells, with all the nearest neighbours of the atoms that change, would have over about 33 occupied orbitals, the limit that was set for these machines' memory.", "barrier_eV": null}], "structures": {"about": "r²SCAN's places in the smaller cell, in Å, of the atoms near the change, at the minimum and then at the saddle, where like atoms are paired by nearness. The saddle needn't lie beside the minimum, so the arrows needn't show a single hop, and an atom's periodic image may be nearer to the guest than the place that is shown.", "unit_cell_ang": [[3.107, 0.0, 0.0], [-1.553, 2.69, 0.0], [0.0, 0.0, 4.978]], "supercell_ang": [[0.0, 0.0, 9.957], [0.0, 10.762, 0.0], [-9.32, 5.381, 0.0]], "atoms": ["Ni 0.00 0.00 0.00 → 0.85 1.23 0.13", "Al 0.00 2.00 -0.96 → -0.06 1.84 -1.85", "N 0.00 3.71 -1.47 → 0.01 3.63 -1.52", "N 0.00 1.77 1.04 → 0.05 1.76 1.66", "N -1.52 0.87 -1.38 → -1.58 0.87 -1.52", "N 1.52 0.87 -1.38 → 1.61 0.86 -1.58", "N 0.00 1.81 -3.87 → -0.03 1.81 -3.78", "N 1.53 -0.89 1.04 → 1.53 -0.78 1.05", "N -1.53 -0.89 1.04 → -1.57 -0.87 1.08", "Al 1.62 0.93 1.73 → 1.69 0.83 2.10", "Al 1.73 -1.00 -0.96 → 1.58 -0.96 -0.92", "Al -1.73 -1.00 -0.96 → -1.55 -0.90 -0.83", "N 0.00 -1.75 -1.38 → 0.00 -1.80 -1.41", "N 3.12 1.80 1.08 → 3.00 1.76 1.06", "Al 0.00 3.64 -3.37 → 0.00 3.75 -3.46", "Al -1.55 0.90 -3.33 → -1.69 0.82 -3.46", "Al 0.00 -1.87 1.73 → -0.02 -1.78 1.65", "Al -1.62 0.93 1.73 → -1.60 0.88 1.78", "Al 1.55 0.90 -3.33 → 1.65 0.84 -3.53", "Al 3.11 1.80 -0.81 → 3.16 1.80 -0.91", "Al 1.57 4.53 -0.83 → 1.55 4.48 -0.83", "Al -1.57 4.53 -0.83 → -1.54 4.47 -0.83", "Al 0.00 3.60 1.66 → 0.00 3.63 1.77", "Al -3.11 1.80 -0.81 → -3.09 1.79 -0.83"]}, "run_times": ["r²SCAN single point, in the DFT code, 2 runs (97 atoms): 10 to 12 s each on 16 vCPUs (AMD EPYC).", "HSE06 single point, in the DFT code, 2 runs (97 atoms): 61 to 133 s each on 16 vCPUs (AMD EPYC).", "RPA+ single point on r²SCAN's orbitals, in the DFT code, 2 runs (97 atoms): 742 to 837 s each on 32 vCPUs (AMD EPYC).", "RPA+ single point on HSE06's orbitals, in the DFT code, 2 runs (97 atoms): 963 to 1,063 s each on 32 vCPUs (AMD EPYC)."]}